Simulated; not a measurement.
{"formula": "La4V5Si4O22", "space_group": "P-1", "property": "refractive index and optical absorption", "method": {"name": "r²SCAN+U by independent particles, moved to HSE06's gap, without excitons, local fields, phonons or spin–orbit coupling", "program": "dft", "known_error": "We have no test on magnets, and in our tests on 54 other crystals with direct gaps over 1.2 eV, it missed the refractive index measured below the gap by 3% on average."}, "notes": ["HSE06 can hold up moments and open a false gap in a compound that is really a metal, as many with one d electron or a mixed valence are.", "The onsets share the error of HSE06's gap. In our tests on seven magnetic oxides of Ti or V, HSE06's gap was 0.9 to 2.2 eV wider than the measured one.", "Coordinates of k are in the reciprocal axes of the conventional cell.", "The remaining notes are on the crystal's structure and ground state.", "In our tests on oxides, the gap in r²SCAN with a U missed measured ones by 0.5 eV on average, and was about as often too wide as too narrow.", "r²SCAN+U can choose the wrong magnetic order, or give one to a crystal that really has none.", "With a U, an order of the d orbitals can distort a crystal far more than it really does."], "caution": "Some of these results are doubtful; see the notes after them.", "values": {"refractive_index_at_long_wavelengths": 2.32, "electronic_permittivity": 5.37, "refractive_index_at_589_nm": 1.73, "refractive_index_at_589_nm_by_polarisation": {"at 39° from b": 1.51, "at 17° from a": 1.78, "nearly perpendicular to the ab plane": 2.01}, "birefringence_at_long_wavelengths": 0.542, "birefringence_at_589_nm": 0.499, "abbe_number": null, "onset_of_direct_absorption_at_1_per_μm_eV": 1.33, "onset_above_band_gap_eV": 0.05, "onset_of_direct_absorption_at_10_per_μm_eV": 1.36, "direct_absorption_at_589_nm_per_μm": 11, "efficiency_of_an_ideal_solar_cell_0.5_μm_thick_by_direct_absorption_percent": 31.3}, "structure": {"cell": {"a": 5.643, "b": 7.293, "c": 11.143, "alpha": 80.27, "beta": 89.89, "gamma": 67.6}, "sites": [["La", "2i", 0.1386, 0.714, 0.2577], ["La", "2i", 0.4241, 0.1439, 0.2521], ["V", "1a", 0, 0, 0], ["V", "1b", 0, 0, 0.5], ["V", "1c", 0, 0.5, 0], ["V", "1d", 0.5, 0, 0], ["V", "1e", 0.5, 0.5, 0], ["Si", "2i", 0.2024, 0.5918, 0.7306], ["Si", "2i", 0.3621, 0.2771, 0.5431], ["O", "2i", 0.0127, 0.4487, 0.1837], ["O", "2i", 0.0777, 0.8201, 0.6593], ["O", "2i", 0.1502, 0.6992, 0.0139], ["O", "2i", 0.1991, 0.1334, 0.5808], ["O", "2i", 0.2363, 0.043, 0.8705], ["O", "2i", 0.2629, 0.4317, 0.6393], ["O", "2i", 0.2753, 0.9577, 0.1279], ["O", "2i", 0.3169, 0.3805, 0.4032], ["O", "2i", 0.3358, 0.8541, 0.4117], ["O", "2i", 0.361, 0.2879, 0.0198], ["O", "2i", 0.4627, 0.5489, 0.8105]], "relaxed_in": "r²SCAN+U (U = 1 eV on V)", "starting_structure": "a calculated one from the Materials Project"}, "ground_state": {"method": "r²SCAN+U", "program": "dft", "energy_above_hull_meV_per_atom": 0, "magnetic_order": "ferromagnetic", "kind_of_order_is_decided_in_this_method": false}, "notes_on_the_results": {"notes": ["Every transition is moved up by 0.95 eV, which makes the least direct gap 1.33 eV, as in HSE06. The band gap in HSE06 is 1.28 eV, and without phonons nothing is absorbed between the two.", "The transition across r²SCAN+U's least direct gap, at the zone-boundary point k = (0, 0.5, 0), is weak: its Kane energy 2|p|²/m is 0.35 eV, as a mean over polarisations. No transition at that point up to 3.0 eV higher has a mean Kane energy of 1 eV. But absorption is strong just above that gap, so the transition across the least direct gap doesn't describe the edge.", "Some polarisation reaches 1 per μm at 1.33 eV, and at 1.76 eV all of them do, a spread of 0.43 eV. The first polarisation lies at 4° from b and the last perpendicular to the ab plane, 90° apart.", "Up to 8 eV, the mean ε₂, smoothed, has a peak of 5.0 at 1.5 eV.", "Light of 589 nm lies above the direct gap, so the index there is the real part of a complex one, which we haven't tested and which can change fast with the wavelength. The mean index doesn't rise from 656 nm to 486, where it is 2.02 and 1.63, so it has no Abbe number.", "Sunlight (AM1.5G) offers 36.3 mA/cm² above the band gap of 1.28 eV, of which a film 500 nm thick on a mirror, with no reflection at its front, absorbs 34.6. With only the radiative loss of a perfect absorber with that gap, a film's efficiency would be 31.3%. That is as uncertain as the absorption near the edge.", "The shift exceeds the gap that it corrects, so the strength of the absorption near the edge is uncertain. Where that absorption is strong, the index is uncertain too, even at long wavelengths. In a magnet one shift for all transitions is crude, and those within an ion's own shell, which colour many such crystals, are missing. r²SCAN+U misplaces the f levels of La, so the transitions from or to them are unreliable.", "The remaining notes are on the crystal's structure and ground state.", "The crystal's relaxation began in space group C2/m with 35 atoms in the primitive cell, and didn't keep that symmetry.", "The magnetic order is undecided, since the lowest states are too close to rank with confidence."]}, "run_times": {"this_property": ["HSE06 single point with band energies (35 atoms, 18 k-points, bands at 6 k-points, spin-polarised): 24 min on 16 vCPUs (AMD EPYC).", "r²SCAN+U single point with independent-particle optics, 2 runs (35 atoms, 128 k-points, spin-polarised): 3.9 min (1 k-point for the optics, 113 empty bands) and 84 min (168 empty bands) on 16 vCPUs (AMD EPYC).", "Together these used 30 vCPU-hours."]}}